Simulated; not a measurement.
{"formula": "Ba2ScWO6", "space_group": "R-3m", "property": "relaxed structure and formation energy", "method": {"name": "r²SCAN+U (U = 3 eV on W)", "program": "dft", "known_error": "On oxides and halides with a U in our tests, it missed measured formation enthalpies by 0.03 eV per atom and volumes by 1% on average. Its competing phases and elements may have used any of our builds. Put on one zero, their energies agreed within 0.13 meV per atom in nine of ten, but about one magnetic run in fifty ended in another state."}, "notes": ["The values with spin–orbit coupling rest on a further run, with no atom moved and the spins started along c. All the others leave it out.", "The hull is built from a list of measured and predicted phases of these elements, in the same method. Most of those were relaxed by a learned potential and then loosely by DFT, which in a few left the potential's cell as it was.", "The energies of the metals with a U, and of O₂, F₂ and Cl₂, each have a shift that is fitted to measured formation enthalpies.", "The formation energy is relative to bcc Ba, hcp Sc (ferromagnetic in r²SCAN, unlike the real metal; the moments lower that metal by about 40 meV per Sc atom), W's fitted energy and O₂'s fitted energy.", "Its gap is called direct or indirect in the zone of the magnetic cell, which is twice as large as the crystal's primitive cell and folds its bands.", "The formation energy isn't corrected for spin–orbit coupling.", "The gap in r²SCAN+U may be too narrow, but a U on Mo or W can also open a gap in a crystal that is really a metal.", "The magnetic orders were compared without spin–orbit coupling, which is strong on W, and can change which is lowest.", "r²SCAN+U can choose the wrong magnetic order, or give one to a crystal that really has none.", "A U can give moments to a compound with one d electron that really has none, as it does the metal SrVO₃, and VO₂, whose ions really pair.", "With a U, an order of the d orbitals can distort a crystal far more than it really does."], "caution": "Some of these results are doubtful; see the notes after them.", "structure": {"cell": {"a": 5.835, "c": 14.033}, "sites": [["Ba", "6c", 0, 0, 0.2511], ["Sc", "3a", 0, 0, 0], ["W", "3b", 0, 0, 0.5], ["O", "18h", 0.1625, 0.8375, 0.5793]], "relaxed_in": "r²SCAN+U (U = 3 eV on W)", "before_relaxation": {"source": "a calculated one, made by putting other elements into a structure from the Materials Project or the Crystallography Open Database and relaxing it with the learned potential PET-OMat", "space_group": "I4/mmm", "cell": {"a": 5.904, "c": 8.248}, "sites": [["Ba", "4d", 0, 0.5, 0.25], ["Sc", "2a", 0, 0, 0], ["W", "2b", 0, 0, 0.5], ["O", "4e", 0, 0, 0.262], ["O", "8h", 0.2543, 0.2543, 0]]}}, "values": {"formation_energy_eV_per_atom": -3.179, "energy_above_hull_meV_per_atom": 14, "band_gap_eV": 0.76, "gap_is_direct": false, "least_direct_gap_eV": 1.27, "density_g_per_cm3": 7.22, "volume_Å3_per_atom": 13.79, "magnetic_order": "antiferromagnetic", "kind_of_order_is_decided_in_this_method": true, "net_moment_μB_per_formula_unit": 0.0, "band_gap_with_spin_orbit_eV": 0.66, "dimensions_of_bonding": 3, "is_polar": false, "nearest_neighbours_Å": {"W–O": 1.98, "Sc–O": 2.12, "Ba–O": 2.87}, "neighbours": {"Ba": "12 O (3 at 2.87, 3 at 2.89 and 6 at 2.92 Å) [BaO₁₂ cuboctahedron]", "Sc": "6 O at 2.12 Å [ScO₆ octahedron]", "W": "6 O at 1.98 Å [WO₆ octahedron]", "O": "1 W at 1.98 Å, 1 Sc at 2.12 Å (W–O–Sc 179°) and 4 Ba (1 at 2.87, 1 at 2.89 and 2 at 2.92 Å)"}, "shortest_distances_of_other_pairs_Å": {"Ba–W": 3.49, "Ba–Sc": 3.52}, "lowest_mixture_of_other_formulas": [{"formula": "Ba3Sc2WO9", "space_group": "P-3m1", "share_of_atoms": 0.5, "formation_energy_eV_per_atom": -3.351, "structure_is_from": "our own calculations"}, {"formula": "Ba6Sc2W3O18", "space_group": "R-3m", "share_of_atoms": 0.483, "formation_energy_eV_per_atom": -3.14, "structure_is_by_analogy": true}, {"formula": "W", "share_of_atoms": 0.017}], "energy_above_that_mixture_meV_per_atom": 14}, "notes_on_the_results": {"notes": ["A learned potential took the relaxation's first steps, and DFT finished it. Its relaxation looked for no distortion of lower symmetry, except any that an order of spins or orbitals brings. A separate calculation of its harmonic phonons, in the same method, gave an imaginary mode. That may mean that the crystal would distort at 0 K, but in a metal or a magnet it can also be only an error of that calculation. These values are for the structure as given.", "The crystal's relaxation began in space group I4/mmm with 10 atoms in the primitive cell, and didn't keep that symmetry.", "Through its 12 O, Ba shares faces with 6 Ba, 4 Sc and 4 W, and corners with 12 Ba. Through its 6 O, Sc shares faces with 8 Ba, and corners with 6 W. Through its 6 O, W shares faces with 8 Ba, and corners with 6 Sc.", "No other structure of this formula was found to lie lower.", "The lowest calculated mixture of competing phases rests on the fitted energy of W, with which that metal's compounds are usually off by 0.1 eV for each of its atoms, and seldom by over 0.3. Alloys and other metal-rich compounds of W are left out in r²SCAN+U, and one of them might lower the mixture.", "Occupations of the d shells' natural orbitals, out of 1 for each spin, with U = 3 eV on W: W, majority 0.94, 0.37 × 2, 0.31 × 2 and minority 0.36 × 2, 0.28 × 2, 0.23.", "The electrons with a U may settle in several states, and this is the lowest that a search found in this cell. The orbitals with a U have less symmetry than the starting structure, and the atoms were free to follow."]}, "run_times": {"relaxation_and_ground_state": ["r²SCAN+U single point, 9 runs: from 6 s (10 atoms, 75 k-points, spin-polarised) to 16 s (20 atoms, 24 k-points, spin-polarised, light settings) on 4 vCPUs (AMD EPYC), summing to 1.7 min.", "r²SCAN+U single point, 4 runs (spin-polarised): from 10 s to 16 s (both of those: 20 atoms, 64 k-points, light settings) on 16 vCPUs, summing to 56 s.", "r²SCAN+U search for the lowest filling of the orbitals, 3 runs (spin-polarised, light settings): from 19 s (20 atoms, 12 k-points) to 68 s (10 atoms, 16 k-points) on 4 vCPUs (AMD EPYC), summing to 2.0 min.", "r²SCAN+U relaxation (10 atoms, 5×5×5 k-mesh, spin-polarised, 18 steps): 1.7 min on 4 vCPUs (AMD EPYC).", "r²SCAN+U relaxation, 4 runs (spin-polarised): from 14 s (10 atoms, 300 k-points, 2 steps) to 60 s (20 atoms, 168 k-points, 4 steps) on 16 vCPUs (AMD EPYC), summing to 1.9 min.", "r²SCAN+U single point with band energies, 4 runs (20 atoms, spin-polarised): from 17 s (60 k-points, bands at 16 k-points) to 72 s (168 k-points, bands at 275 k-points) on 16 vCPUs (AMD EPYC), summing to 2.5 min.", "r²SCAN+U+SOC single point with band energies (20 atoms, 60 k-points, bands at 16 k-points): 3.3 min on 16 vCPUs (AMD EPYC).", "Together these used 2.7 vCPU-hours."]}}